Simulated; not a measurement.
{"formula": "SnSO4", "space_group": "Pnma", "property": "electric field gradients and quadrupole couplings", "method": {"name": "r²SCAN+rVV10", "program": "dft", "known_error": "In our tests on 74 crystals, 83 quadrupole couplings of various elements lay typically 10% from the measured ones, and within 25% four times in five, though small ones can be far off."}, "notes": ["The gradients are for atoms at rest. Vzz is the tensor's principal value of largest size. A coupling is the size of eQVzz/h, for the isotope's tabulated quadrupole moment Q (Stone, IAEA, INDC(NDS)-0833, 2021). A site's number counts its element's sites in the structure's order.", "Spin–orbit coupling is left out, which can move the gradients at and beside Sn. In our tests it moved some heavy elements' by next to nothing, and Bi's in Bi₂Se₃ by over half.", "The remaining notes are on the crystal's structure and ground state.", "The gap in r²SCAN+rVV10 is typically 20 to 30% too narrow, by our tests."], "values": {"sites": {"Sn": {"Vzz_1e21_V_per_m2": -16.6, "asymmetry": 0.06}, "S": {"Vzz_1e21_V_per_m2": -2.17, "asymmetry": 0.66, "isotope": "33S", "quadrupole_coupling_size_MHz": 3.64, "highest_NQR_line_MHz": 1.95}, "O1": {"Vzz_1e21_V_per_m2": 14.1, "asymmetry": 0.19, "Vzz_axis": "towards a neighbouring S", "isotope": "17O", "quadrupole_coupling_size_MHz": 8.71, "highest_NQR_line_MHz": 2.59}, "O2": {"Vzz_1e21_V_per_m2": 13.0, "asymmetry": 0.09, "Vzz_axis": "towards a neighbouring S", "isotope": "17O", "quadrupole_coupling_size_MHz": 8.06, "highest_NQR_line_MHz": 2.41}, "O3": {"Vzz_1e21_V_per_m2": 13.5, "asymmetry": 0.28, "Vzz_axis": "towards a neighbouring S", "isotope": "17O", "quadrupole_coupling_size_MHz": 8.35, "highest_NQR_line_MHz": 2.47}}}, "structure": {"cell": {"a": 8.75, "b": 5.339, "c": 7.093}, "sites": [["Sn", "4c", 0.2153, 0.25, 0.2167], ["S", "4c", 0.0775, 0.25, 0.6767], ["O", "4c", 0.2014, 0.25, 0.5317], ["O", "4c", 0.4244, 0.25, 0.9037], ["O", "8d", 0.1002, 0.0229, 0.7964]], "relaxed_in": "r²SCAN+rVV10", "starting_structure": "a measured one from the Crystallography Open Database"}, "ground_state": {"method": "r²SCAN+rVV10", "program": "dft", "energy_above_hull_meV_per_atom": 54, "magnetic_order": "none"}, "notes_on_the_results": {"notes": ["By Löwdin's projections, O1's p orbital along the axis of Vzz holds 1.43 electrons, and the two across it 1.79 each on average; O2's p orbital along the axis of Vzz holds 1.45 electrons, and the two across it 1.77 each on average; O3's p orbital along the axis of Vzz holds 1.43 electrons, and the two across it 1.77 each on average. These counts move charge from anions to cations, so they compare only between sites with like neighbours, and to about 0.03 electron. In our tests such counts followed large changes of a gradient, but not always those of about 10%."]}, "run_times": {"this_property": ["r²SCAN+rVV10 single point with electric field gradients (24 atoms, 120 k-points): 10 s on 16 vCPUs (AMD EPYC).", "r²SCAN+rVV10 single point (24 atoms, 120 k-points): 12 s on 16 vCPUs (AMD EPYC).", "Together these used 5.9 vCPU-minutes."]}}